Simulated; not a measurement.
{"material": "amorphous Ti₀.₆Al₀.₄O₁.₁N₀.₄₇ on Si", "family": "amorphous insulators on silicon, germanium and other cubic channels", "design": {"channel": "Si", "host": "Ti", "guest": "Al", "share": 0.4, "nitrogen": 0.3}, "what": "one cell of amorphous Ti₀.₆Al₀.₄O₁.₁N₀.₄₇", "formula": "Al18Ti27N22O48", "method": "Quenched from the melt with the learned potential PET-MAD, which also gave the vibrations, and relaxed with its cell in r²SCAN (our DFT code). The gap with vibrations is from one snapshot, so its difference from the gap at rest is noisy. A gap is at Γ. It passes over one filled level for every 20 anions, and up to as many empty ones that are spread over fewer than ten atoms. The optical permittivity is from r²SCAN in VASP.", "check_against_measurements": {"summary": "This method failed its check, against internal photoemission from one group on 12 channels and photoemission from seven groups on silicon. Between channels, a change in the insulator's conduction edge over the channel's valence edge was 0.68 eV off (root mean square), where 0.5 was allowed and predicting no change gives 0.70. A change of insulator was 0.69 eV off for electrons, against 0.64, and 0.87 for holes, against 0.92. Without silica, both were about twice as far off as predicting no change. Against internal photoemission, the conduction edges of insulators other than silica lay 0.5 eV too low on silicon, on average, and 0.5 eV too high on germanium. Barriers for holes were 0.7 eV too high on average, and Al₂O₃'s and HfO₂'s on silicon 0.9 to 2.3 eV too high. Nine of the alloy channels weren't compared, SiGe among them. The channel's gap, which the barrier for electrons subtracts, is unchecked, as are the density, the permittivity and the bonds.", "properties": {}}, "caveats": ["By our own rule, a cell is partly crystallised if its cations' strongest Bragg peak is over half a perfect crystal's. Glassy ones have 0.15 to 0.4 of it, and some lie between.", "The hybrid's gaps of these glasses can miss those of real films by about 2 eV either way. Silica's is 9.9 eV against a measured 8.9 (Afanas'ev and Stesmans, 2000)."], "quench_ps": 14.7, "partly_crystallised": false, "density_g_cm3": 3.534, "optical_permittivity_zz": 5.169, "gap_ev": {"r2scan": 2.56, "hse06": 3.529, "dielectric_dependent_pbe0": 3.809, "dielectric_dependent_pbe0_with_vibrations": 3.562}, "cations": {"Al": {"anions_around": 4.278, "median_bond_angstrom": 1.811}, "Ti": {"anions_around": 5.333, "median_bond_angstrom": 1.965}}, "largest_force_left_ev_angstrom": 0.021, "structure_from_learned_potential": {"lattice_angstrom": [[10.968, 0.0, 0.0], [0.0, 10.968, 0.0], [0.0, 0.0, 10.968]], "sites_fractional": [["O", 0.392, 0.2962, 0.5837], ["O", 0.9046, 0.5649, 0.1057], ["O", 0.7406, 0.506, 0.786], ["N", 0.5027, 0.6624, 0.4225], ["Al", 0.0928, 0.2462, 0.0866], ["O", 0.3293, 0.6022, 0.599], ["O", 0.5485, 0.4479, 0.5137], ["Al", 0.7375, 0.8301, 0.3438], ["Ti", 0.0271, 0.9707, 0.0782], ["Al", 0.4346, 0.9544, 0.4232], ["N", 0.9796, 0.1289, 0.0061], ["Al", 0.1856, 0.0135, 0.5703], ["Ti", 0.3799, 0.5304, 0.4426], ["O", 0.8777, 0.3491, 0.852], ["Al", 0.8005, 0.1184, 0.0028], ["O", 0.1448, 0.9415, 0.4204], ["Al", 0.7708, 0.584, 0.6515], ["Ti", 0.918, 0.6322, 0.4403], ["Ti", 0.846, 0.1117, 0.2981], ["Al", 0.5727, 0.7606, 0.5575], ["O", 0.7971, 0.7027, 0.8759], ["N", 0.1724, 0.7236, 0.7299], ["O", 0.1439, 0.4714, 0.7189], ["O", 0.8746, 0.742, 0.3036], ["Ti", 0.1815, 0.7728, 0.3453], ["Ti", 0.6773, 0.0535, 0.7889], ["O", 0.6143, 0.502, 0.9662], ["N", 0.2599, 0.1984, 0.0669], ["O", 0.0094, 0.5732, 0.8879], ["N", 0.4535, 0.5978, 0.1358], ["O", 0.3858, 0.1499, 0.8239], ["Al", 0.2147, 0.5819, 0.1742], ["O", 0.5746, 0.3456, 0.7708], ["Ti", 0.409, 0.5217, 0.9874], ["Ti", 0.3279, 0.1895, 0.4696], ["O", 0.0688, 0.3735, 0.9869], ["Ti", 0.4406, 0.7229, 0.2533], ["Ti", 0.355, 0.7161, 0.7451], ["N", 0.0826, 0.6807, 0.4641], ["O", 0.5711, 0.9088, 0.4912], ["O", 0.4255, 0.4054, 0.3166], ["N", 0.2958, 0.6318, 0.3209], ["O", 0.4561, 0.6113, 0.8374], ["N", 0.1651, 0.1758, 0.5077], ["Al", 0.9541, 0.7072, 0.1644], ["Ti", 0.6812, 0.0462, 0.5312], ["O", 0.3454, 0.8573, 0.337], ["O", 0.6923, 0.196, 0.907], ["N", 0.4507, 0.3568, 0.0763], ["N", 0.1876, 0.4215, 0.2134], ["O", 0.9511, 0.122, 0.4278], ["Ti", 0.4221, 0.03, 0.7212], ["Ti", 0.3172, 0.3169, 0.2059], ["Ti", 0.1361, 0.8775, 0.7888], ["O", 0.1329, 0.879, 0.9674], ["Ti", 0.0828, 0.3878, 0.358], ["N", 0.5694, 0.1156, 0.6599], ["O", 0.8986, 0.8312, 0.0727], ["N", 0.3588, 0.0386, 0.5393], ["O", 0.0518, 0.9619, 0.645], ["Al", 0.2448, 0.7704, 0.0212], ["Al", 0.7679, 0.8238, 0.9746], ["O", 0.9623, 0.0051, 0.2321], ["Al", 0.1569, 0.4868, 0.8902], ["O", 0.7232, 0.7226, 0.4658], ["O", 0.5378, 0.959, 0.8321], ["N", 0.244, 0.5979, 0.001], ["O", 0.2054, 0.4443, 0.4764], ["N", 0.788, 0.5006, 0.51], ["N", 0.9935, 0.343, 0.5269], ["O", 0.9162, 0.6507, 0.648], ["O", 0.8717, 0.108, 0.7817], ["O", 0.098, 0.231, 0.7555], ["Ti", 0.7043, 0.3686, 0.8857], ["Ti", 0.8367, 0.3379, 0.473], ["Ti", 0.1284, 0.3173, 0.6193], ["Ti", 0.5555, 0.2976, 0.6185], ["N", 0.754, 0.9627, 0.6522], ["O", 0.737, 0.1076, 0.1485], ["Al", 0.9708, 0.2161, 0.8461], ["Ti", 0.601, 0.0091, 0.199], ["O", 0.7108, 0.2355, 0.5327], ["Al", 0.9281, 0.4596, 0.9759], ["O", 0.9599, 0.8526, 0.8114], ["Al", 0.4764, 0.8807, 0.9756], ["O", 0.809, 0.2894, 0.3076], ["N", 0.7409, 0.9995, 0.364], ["O", 0.6078, 0.7747, 0.9722], ["Al", 0.9431, 0.6911, 0.8023], ["Ti", 0.6318, 0.6314, 0.8604], ["O", 0.045, 0.2397, 0.2446], ["Al", 0.5259, 0.4569, 0.1927], ["O", 0.3436, 0.8203, 0.8858], ["N", 0.6716, 0.4988, 0.2606], ["Ti", 0.3327, 0.053, 0.1701], ["O", 0.7535, 0.9761, 0.9403], ["O", 0.4869, 0.06, 0.3098], ["O", 0.6389, 0.6749, 0.6795], ["O", 0.6116, 0.8353, 0.2351], ["Ti", 0.3702, 0.2587, 0.9508], ["O", 0.4415, 0.813, 0.652], ["O", 0.3719, 0.8244, 0.1085], ["O", 0.2499, 0.982, 0.7244], ["Ti", 0.8199, 0.4388, 0.2117], ["Ti", 0.0984, 0.0904, 0.3433], ["Al", 0.9094, 0.9705, 0.7087], ["N", 0.4834, 0.024, 0.076], ["N", 0.1207, 0.7294, 0.1859], ["O", 0.3019, 0.3972, 0.8905], ["Ti", 0.16, 0.5984, 0.6034], ["O", 0.8036, 0.3708, 0.0566], ["N", 0.9523, 0.4944, 0.3331], ["N", 0.2843, 0.1691, 0.2989], ["O", 0.1702, 0.9989, 0.1717], ["Ti", 0.643, 0.5524, 0.422]]}, "structure_after_r2scan": {"lattice_angstrom": [[11.818, 0.325, -0.167], [0.325, 10.442, -0.161], [-0.167, -0.161, 10.88]], "sites_fractional": [["O", 0.4169, 0.3271, 0.5416], ["O", 0.8851, 0.5411, 0.0995], ["O", 0.743, 0.5139, 0.7544], ["N", 0.4973, 0.6628, 0.413], ["Al", 0.1136, 0.2378, 0.0792], ["O", 0.3507, 0.5891, 0.6016], ["O", 0.5699, 0.4528, 0.4959], ["Al", 0.7496, 0.8096, 0.3587], ["Ti", 0.0356, 0.9702, 0.0738], ["Al", 0.4506, 0.024, 0.4275], ["N", 0.0159, 0.1219, 0.9975], ["Al", 0.1784, 0.022, 0.5672], ["Ti", 0.4159, 0.5145, 0.4522], ["O", 0.8762, 0.3529, 0.8781], ["Al", 0.7449, 0.1444, 0.029], ["O", 0.1498, 0.932, 0.4196], ["Al", 0.7494, 0.6122, 0.6216], ["Ti", 0.9351, 0.5717, 0.4598], ["Ti", 0.831, 0.0924, 0.3023], ["Al", 0.5512, 0.7679, 0.5513], ["O", 0.7912, 0.714, 0.8681], ["N", 0.2038, 0.7177, 0.7347], ["O", 0.1484, 0.4678, 0.7248], ["O", 0.864, 0.6993, 0.3251], ["Ti", 0.1463, 0.7511, 0.3636], ["Ti", 0.6794, 0.0516, 0.7861], ["O", 0.6516, 0.4981, 0.9577], ["N", 0.2704, 0.1946, 0.0707], ["O", 0.0094, 0.5827, 0.8812], ["N", 0.4511, 0.6169, 0.1269], ["O", 0.3831, 0.1412, 0.8195], ["Al", 0.2019, 0.5867, 0.1793], ["O", 0.5788, 0.3697, 0.7473], ["Ti", 0.3954, 0.5298, 0.9846], ["Ti", 0.3028, 0.2264, 0.471], ["O", 0.0809, 0.3836, 0.9941], ["Ti", 0.4089, 0.7332, 0.2599], ["Ti", 0.3665, 0.715, 0.7428], ["N", 0.0858, 0.6454, 0.4851], ["O", 0.5579, 0.9244, 0.5035], ["O", 0.4366, 0.4192, 0.3006], ["N", 0.2855, 0.6561, 0.3251], ["O", 0.4656, 0.6052, 0.8458], ["N", 0.1432, 0.1844, 0.4875], ["Al", 0.9306, 0.6871, 0.1778], ["Ti", 0.6785, 0.0417, 0.5273], ["O", 0.4227, 0.9225, 0.3024], ["O", 0.6732, 0.2093, 0.8983], ["N", 0.448, 0.3612, 0.0644], ["N", 0.2024, 0.4193, 0.2338], ["O", 0.9408, 0.1519, 0.4217], ["Ti", 0.4291, 0.0284, 0.7047], ["Ti", 0.3307, 0.314, 0.2069], ["Ti", 0.1301, 0.8787, 0.7731], ["O", 0.1382, 0.8775, 0.953], ["Ti", 0.0913, 0.3707, 0.3566], ["N", 0.5659, 0.1219, 0.6576], ["O", 0.8886, 0.817, 0.0823], ["N", 0.3477, 0.0705, 0.5452], ["O", 0.0454, 0.9722, 0.6348], ["Al", 0.2588, 0.7809, 0.9988], ["Al", 0.7661, 0.8296, 0.9873], ["O", 0.9557, 0.0098, 0.2295], ["Al", 0.1566, 0.4945, 0.8946], ["O", 0.6968, 0.721, 0.4816], ["O", 0.5498, 0.9592, 0.8228], ["N", 0.2379, 0.6059, 0.0091], ["O", 0.2124, 0.4088, 0.4984], ["N", 0.7814, 0.4932, 0.4901], ["N", 0.9844, 0.3964, 0.536], ["O", 0.8909, 0.657, 0.6357], ["O", 0.8628, 0.111, 0.779], ["O", 0.0661, 0.2296, 0.7507], ["Ti", 0.7091, 0.3781, 0.8531], ["Ti", 0.8413, 0.3176, 0.4763], ["Ti", 0.101, 0.3214, 0.6236], ["Ti", 0.5669, 0.2975, 0.6021], ["N", 0.7535, 0.9571, 0.6552], ["O", 0.7094, 0.0837, 0.17], ["Al", 0.9601, 0.2047, 0.8543], ["Ti", 0.5841, 0.9977, 0.2241], ["O", 0.7247, 0.2329, 0.5513], ["Al", 0.9462, 0.4678, 0.9691], ["O", 0.9667, 0.8484, 0.7942], ["Al", 0.4991, 0.8942, 0.9588], ["O", 0.783, 0.2762, 0.3206], ["N", 0.7767, 0.9752, 0.3985], ["O", 0.6184, 0.7788, 0.9753], ["Al", 0.9228, 0.6911, 0.7928], ["Ti", 0.6382, 0.6385, 0.8521], ["O", 0.0702, 0.2335, 0.2385], ["Al", 0.5261, 0.4643, 0.1777], ["O", 0.3704, 0.8248, 0.9015], ["N", 0.6689, 0.4908, 0.2371], ["Ti", 0.3287, 0.0223, 0.1723], ["O", 0.7513, 0.9907, 0.9495], ["O", 0.5619, 0.1066, 0.3645], ["O", 0.6178, 0.6889, 0.6825], ["O", 0.6441, 0.8337, 0.2408], ["Ti", 0.3642, 0.254, 0.9514], ["O", 0.4282, 0.8276, 0.648], ["O", 0.3099, 0.8381, 0.1402], ["O", 0.2395, 0.9769, 0.7158], ["Ti", 0.813, 0.4097, 0.2062], ["Ti", 0.0759, 0.085, 0.3381], ["Al", 0.9069, 0.9717, 0.6957], ["N", 0.4742, 0.0121, 0.0885], ["N", 0.0808, 0.7016, 0.2153], ["O", 0.295, 0.3986, 0.89], ["Ti", 0.1906, 0.5774, 0.6046], ["O", 0.8101, 0.2846, 0.0886], ["N", 0.9511, 0.4518, 0.3183], ["N", 0.3322, 0.1642, 0.3084], ["O", 0.1559, 0.011, 0.1798], ["Ti", 0.6486, 0.5551, 0.3973]]}, "run_times": ["r²SCAN and HSE06 on the channel's crystal in our DFT code (8 atoms): 26 s on 16 vCPUs (Intel Xeon).", "melt, quench and vibrations of the glass with PET-MAD, 6 runs (115 atoms): 2,040 to 2,178 s each on 4 vCPUs (AMD EPYC).", "r²SCAN relaxation of the glass in our DFT code, 6 runs (115 atoms): 214 to 501 s each on 16 vCPUs (AMD EPYC, Intel Xeon).", "levels of the glass in our DFT code, once with HSE06 and twice with dielectric-dependent PBE0, 6 runs (115 atoms): 278 to 1,029 s each on 16 vCPUs (AMD EPYC, Intel Xeon).", "melt and quench of the insulator on the channel with PET-MAD, 10 runs (230 atoms): 605 to 1,536 s each on 16 vCPUs (AMD EPYC, Intel Xeon).", "r²SCAN relaxation of the stack in our DFT code, 10 runs (230 atoms): 121 to 441 s each on 16 vCPUs (AMD EPYC, Intel Xeon)."]}